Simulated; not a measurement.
{"material": "PdBi₂ on diamond(111)", "family": "contacts to diamond", "design": {"semiconductor": "diamond", "face": "(111)", "contact": "PdBi2", "termination": null}, "name": "PdBi₂ on diamond(111)", "semiconductor": "diamond", "semiconductor_face": "(111)", "contact": "PdBi2", "contact_structure": "relaxed from COD 9012855", "contact_space_group": "C2/m", "spin": "none, so any magnetic order is left out", "terminating_element": null, "segregated_element": null, "method": "Periodic cells of alternating semiconductor and contact, each with two interfaces and its own orientation of the contact, which takes the strain. The learned potential PET-MAD chose each cell's endings and arrangement. Our DFT code then relaxed all but the semiconductor's middle in r²SCAN (PAW, 480 eV). A barrier joins r²SCAN's Fermi level to the bulk's HSE06 band edges through the electrostatic potential in that middle, with spin–orbit coupling in the valence edge. It and the interface energy are means of the cell's two interfaces. The interface energy is against the bulk semiconductor and the strained contact, whose strain energy is the learned potential's, at the chemical potentials given, which are in the middle of any range that is left free, and against the pure element for any added atoms. That with no reservoir has each cell at the potentials that favour it least, of those that the two crystals allow. A relaxation has settled once its forces are under 0.12 eV/Å and the next step promises under 0.03 eV, or once they are under 0.35 eV/Å and two steps have gained under 0.03 eV.", "check_against_measurements": {"summary": "This method failed its comparison with measurements on such contacts. Against published hole barriers of 38 contacts on bare or terminated diamond, it was 0.62 eV off (root mean square), and 0.31 eV too high on average. The difference between two contacts or terminations was 0.66 eV off, which ties with the 0.67 eV of predicting none. Compounds and interface energies are unchecked. That comparison came before terminated faces were made to keep their order, and a rerun of most of those cases was no better. The calculated gap is 5.30 eV, against a measured 5.47 (as quoted by Baumann and Nemanich, Journal of Applied Physics 83, 2072, 1998). So these values are this method's, and aren't known to be a real contact's.", "properties": {}}, "notes": ["with one cell, the barrier is that of the arrangement found, and another search could give a different one", "every interface is clean and at 0 K; the search lets the outer 3 to 4 Å of each crystal mix, which for a reactive metal can take up most or all of the contact, as that may be only 11 Å thick", "the search is short and can miss the lowest arrangement, and the barriers have no image lowering or band bending", "the k-mesh is shifted to leave out the zone's centre, so states at a band's very edge aren't sampled; a negative barrier means that the Fermi level lies in the band, and its size is rough", "VASP supplied the band edges' small steps from the k-mesh to the true extrema, and the spin–orbit shift"], "electron_barrier_eV": 4.25, "hole_barrier_eV": 1.05, "hse06_band_gap_eV": 5.3, "interface_energy_J_per_m2": 4.06, "interface_energy_with_no_reservoir_J_per_m2": 4.06, "values_are": "means over the cells", "cells_without_a_result": 0, "barrier_standard_error_eV": 0.14, "barrier_standard_error_is": "from the 0.14 eV by which such a contact's cells usually scatter", "chemical_potentials_against_the_elements_eV": {"C": 0.0, "Pd": -0.3, "Bi": -0.15}, "cells": [{"contact_face": "(001)", "contact_strains_percent": [1.3, -2.2], "area_angstrom2": 27.4, "formula": "C90Bi12Pd6", "electron_barrier_eV": 4.25, "hole_barrier_eV": 1.05, "interface_energy_J_per_m2": 4.06, "k_mesh": [6, 4, 1], "largest_force_eV_per_angstrom": 0.237, "relaxation_settled": true, "thickest_mixed_layer_angstrom": 0.0, "contact_atoms": 18, "contact_atoms_over_3.6_angstrom_from_the_semiconductors": 12, "structure_from_the_learned_potential": {"lattice_angstrom": [[0.0, 4.361, 0.0], [-6.294, -2.18, 0.0], [4.07, -0.251, 35.528]], "species": ["Bi", "Pd", "Bi", "Pd", "Bi", "C", "C", "C", "C", "C", "C", "C", "C", "C", "C", "C", "C", "C", "C", "C", "C", "C", "C", "C", "C", "C", "C", "C", "C", "C", "C", "C", "C", "C", "C", "C", "C", "C", "C", "C", "C", "C", "C", "C", "C", "C", "C", "C", "C", "C", "C", "C", "C", "C", "C", "C", "C", "C", "C", "C", "C", "C", "C", "C", "C", "C", "C", "C", "C", "C", "C", "C", "C", "C", "C", "C", "C", "C", "C", "C", "C", "C", "C", "C", "C", "C", "C", "C", "C", "C", "C", "C", "C", "C", "C", "Bi", "Pd", "Bi", "Pd", "Bi", "Bi", "Bi", "Bi", "Pd", "Pd", "Bi", "Bi", "Bi"], "cartesian_positions_angstrom": [[-3.093, 2.987, -13.367], [-4.794, 0.8, -13.195], [-0.148, 2.979, -10.823], [-4.737, -1.384, -10.73], [-2.757, 0.847, -10.567], [-5.015, -1.445, -8.528], [0.002, 2.916, -8.466], [-1.278, 0.719, -8.424], [-3.748, 0.723, -8.41], [-2.511, 2.889, -8.399], [0.003, 1.451, -8.045], [-5.025, 1.461, -8.03], [-3.76, -0.736, -7.998], [-1.265, 3.629, -8.004], [-2.506, 1.454, -7.922], [-5.038, 1.456, -6.426], [0.002, 1.45, -6.426], [-3.774, -0.736, -6.402], [-1.265, 3.628, -6.402], [-2.513, 1.448, -6.377], [-5.034, -0.004, -5.924], [-0.006, 4.356, -5.92], [-1.255, 2.178, -5.9], [-3.778, 2.175, -5.903], [-2.514, -0.006, -5.896], [-0.001, -0.001, -4.367], [-5.037, -0.002, -4.368], [-3.783, 2.178, -4.357], [-1.257, 2.176, -4.35], [-2.521, -0.008, -4.355], [-5.041, -1.454, -3.848], [-2.519, 2.901, -3.843], [-3.782, 0.722, -3.846], [0.003, 2.906, -3.854], [-1.256, 0.723, -3.847], [-5.036, -1.454, -2.313], [-2.518, 2.907, -2.313], [-3.777, 0.727, -2.313], [0.0, 2.907, -2.313], [-1.259, 0.727, -2.313], [-3.777, -0.727, -1.799], [-1.259, 3.634, -1.799], [-2.518, 1.454, -1.799], [-5.036, 1.454, -1.799], [0.0, 1.454, -1.799], [-3.777, -0.727, -0.257], [-1.259, 3.634, -0.257], [-2.518, 1.454, -0.257], [-5.036, 1.454, -0.257], [0.0, 1.454, -0.257], [-2.518, 0.0, 0.257], [0.0, 4.361, 0.257], [-1.259, 2.18, 0.257], [-3.777, 2.18, 0.257], [-5.036, 0.0, 0.257], [-2.518, 0.0, 1.799], [0.0, 4.361, 1.799], [-1.259, 2.18, 1.799], [-3.777, 2.18, 1.799], [-5.036, 0.0, 1.799], [-1.259, 0.727, 2.313], [-5.036, -1.454, 2.313], [0.0, 2.907, 2.313], [-2.518, 2.907, 2.313], [-3.777, 0.727, 2.313], [-1.264, 0.723, 3.846], [-5.032, -1.453, 3.844], [0.002, 2.905, 3.846], [-2.524, 2.902, 3.856], [-3.773, 0.721, 3.847], [-5.028, 1.452, 4.363], [-0.001, 1.451, 4.36], [-1.264, 3.63, 4.356], [-2.516, 1.447, 4.366], [-3.779, -0.729, 4.371], [-0.0, 1.451, 5.903], [-1.259, 3.627, 5.905], [-5.032, 1.452, 5.905], [-2.517, 1.446, 5.921], [-3.779, -0.727, 5.925], [0.004, -0.004, 6.382], [-1.256, 2.173, 6.416], [-5.04, 0.007, 6.414], [-3.777, 2.173, 6.426], [-2.518, -0.007, 6.441], [0.004, 4.355, 7.923], [-1.243, 2.173, 8.02], [-5.035, 0.002, 8.012], [-3.777, 2.169, 8.033], [-2.5, -0.006, 8.058], [-5.054, -1.459, 8.426], [-6.289, 0.741, 8.41], [-1.22, 0.72, 8.438], [-2.508, 2.891, 8.475], [-3.776, 0.711, 8.53], [-6.063, -1.641, 10.571], [-4.071, 0.618, 10.734], [-2.37, 2.791, 10.835], [-4.033, 2.751, 13.199], [-2.39, 0.571, 13.918], [0.554, 2.743, 13.388], [-3.975, -1.619, 16.096], [-0.438, 2.739, 16.607], [-2.266, 0.56, 16.747], [-2.497, 2.742, 18.79], [-4.328, 0.562, 18.937], [-0.79, 0.561, 19.446], [-2.371, 2.73, 21.623]]}, "structure_relaxed_in_r2scan": {"lattice_angstrom": [[0.0, 4.361, 0.0], [-6.294, -2.18, 0.0], [3.909, -0.382, 35.461]], "species": ["Bi", "Pd", "Bi", "Pd", "Bi", "C", "C", "C", "C", "C", "C", "C", "C", "C", "C", "C", "C", "C", "C", "C", "C", "C", "C", "C", "C", "C", "C", "C", "C", "C", "C", "C", "C", "C", "C", "C", "C", "C", "C", "C", "C", "C", "C", "C", "C", "C", "C", "C", "C", "C", "C", "C", "C", "C", "C", "C", "C", "C", "C", "C", "C", "C", "C", "C", "C", "C", "C", "C", "C", "C", "C", "C", "C", "C", "C", "C", "C", "C", "C", "C", "C", "C", "C", "C", "C", "C", "C", "C", "C", "C", "C", "C", "C", "C", "C", "Bi", "Pd", "Bi", "Pd", "Bi", "Bi", "Bi", "Bi", "Pd", "Pd", "Bi", "Bi", "Bi"], "cartesian_positions_angstrom": [[-2.938, 3.199, -13.354], [-4.682, 0.957, -13.154], [-0.096, 3.157, -10.819], [-4.798, -1.233, -10.853], [-2.758, 1.233, -10.467], [-5.03, -1.44, -8.536], [0.0, 2.92, -8.48], [-1.286, 0.731, -8.405], [-3.75, 0.733, -8.421], [-2.521, 2.878, -8.424], [-0.005, 1.455, -8.066], [-5.029, 1.463, -8.039], [-3.775, -0.73, -8.028], [-1.267, 3.63, -8.024], [-2.516, 1.454, -7.89], [-5.031, 1.456, -6.438], [-0.007, 1.452, -6.437], [-3.784, -0.728, -6.426], [-1.263, 3.635, -6.418], [-2.517, 1.452, -6.374], [-5.043, -0.002, -5.932], [0.003, 4.36, -5.933], [-1.258, 2.185, -5.905], [-3.781, 2.186, -5.905], [-2.521, -0.006, -5.905], [0.001, 0.0, -4.374], [-5.038, 0.0, -4.373], [-3.779, 2.185, -4.364], [-1.255, 2.181, -4.361], [-2.522, 0.0, -4.364], [-5.037, -1.453, -3.856], [-2.517, 2.912, -3.851], [-3.783, 0.729, -3.854], [0.001, 2.909, -3.857], [-1.256, 0.725, -3.855], [-5.036, -1.454, -2.313], [-2.518, 2.907, -2.313], [-3.777, 0.727, -2.313], [0.0, 2.907, -2.313], [-1.259, 0.727, -2.313], [-3.777, -0.727, -1.799], [-1.259, 3.634, -1.799], [-2.518, 1.454, -1.799], [-5.036, 1.454, -1.799], [0.0, 1.454, -1.799], [-3.777, -0.727, -0.257], [-1.259, 3.634, -0.257], [-2.518, 1.454, -0.257], [-5.036, 1.454, -0.257], [0.0, 1.454, -0.257], [-2.518, 0.0, 0.257], [0.0, 4.361, 0.257], [-1.259, 2.18, 0.257], [-3.777, 2.18, 0.257], [-5.036, 0.0, 0.257], [-2.518, 0.0, 1.799], [0.0, 4.361, 1.799], [-1.259, 2.18, 1.799], [-3.777, 2.18, 1.799], [-5.036, 0.0, 1.799], [-1.259, 0.727, 2.313], [-5.036, -1.454, 2.313], [0.0, 2.907, 2.313], [-2.518, 2.907, 2.313], [-3.777, 0.727, 2.313], [-1.261, 0.725, 3.855], [-5.034, -1.458, 3.854], [-0.0, 2.903, 3.851], [-2.521, 2.902, 3.858], [-3.776, 0.72, 3.856], [-5.031, 1.448, 4.367], [0.001, 1.455, 4.367], [-1.264, 3.629, 4.362], [-2.519, 1.448, 4.372], [-3.778, -0.732, 4.374], [0.002, 1.454, 5.908], [-1.265, 3.631, 5.906], [-5.032, 1.447, 5.908], [-2.519, 1.451, 5.931], [-3.775, -0.734, 5.934], [-0.002, -0.004, 6.375], [-1.255, 2.179, 6.419], [-5.03, -0.0, 6.427], [-3.78, 2.169, 6.442], [-2.519, -0.001, 6.439], [0.001, 4.357, 7.887], [-1.248, 2.18, 8.026], [-5.034, 0.001, 8.031], [-3.782, 2.168, 8.044], [-2.507, -0.006, 8.066], [-5.062, -1.463, 8.422], [-6.289, 0.755, 8.428], [-1.226, 0.718, 8.411], [-2.516, 2.89, 8.48], [-3.775, 0.71, 8.536], [-6.079, -1.985, 10.463], [-4.016, 0.491, 10.846], [-2.425, 2.64, 10.817], [-4.048, 2.682, 13.192], [-2.37, 0.531, 13.901], [0.506, 2.62, 13.354], [-4.005, -1.688, 16.041], [-0.44, 2.742, 16.599], [-2.28, 0.533, 16.732], [-2.515, 2.727, 18.745], [-4.364, 0.514, 18.884], [-0.792, 0.587, 19.444], [-2.446, 2.726, 21.583]]}}], "run_times": ["structure search with the learned potential PET-MAD (108 atoms): 634 s on 16 vCPUs (AMD EPYC).", "r²SCAN relaxation in our DFT code (108 atoms): 171 s on 16 vCPUs (AMD EPYC).", "r²SCAN single point in our DFT code (108 atoms): 155 s on 16 vCPUs (Intel Xeon)."]}